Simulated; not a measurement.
{"material": "amorphous SiO₂/largely crystalline HfO₂ with an oxide layer of 75% Sm and 25% Ta", "family": "dipole layers between amorphous silica and largely crystalline hafnia", "design": {"dopant": "Sm", "codopant": "Ta", "share": 25}, "added_cations_1e14_per_cm2": {"Sm": 5.44, "Ta": 1.81}, "method": "Learned potentials made this structure. NEP89 quenched the two films, and PET-MAD relaxed them, and then, with every mass set to 25 u, melted the middle of the stack at 5000 K, held it at 3200 K for 4.5 ps, cooled it to 1400 K in 9 ps and then to 100 K, and relaxed it. r²SCAN in our DFT code at 500 eV (PAW, Γ point, dipole correction) then relaxed it for up to 12 steps, towards 0.12 eV/Å. Atoms tagged 0 stayed where the potentials put them, and those tagged 2 moved as one body. The undoped stacks' and crystalline oxides' values were calculated beforehand in our DFT code, with the same PAW files. A threshold shift is the vacuum step of a blank, which is the same stack with a layer of HfO₂, less this stack's. The learned potential is poor for open 4f shells, so it melted Y in place of Sm, and only the DFT relaxation tells the two apart. There Sm is trivalent, with its 4f electrons held in the core, so their levels are left out of the gap.", "check_against_measurements": "This method missed its check: for six elements, differences between mean shifts were 0.32 V off, where 0.25 was allowed and predicting no change gives 0.44. That supports a large change's direction, and not its size. The other quantities are unchecked. No measured shift was compared for Sm.", "limits": "There is no silicon channel, gate metal or fixed charge, and the layer was put at the interface by hand. The potentials have no explicit long-range electrostatics. PET-MAD's energies favour large dipoles more than r²SCAN's do, so it probably exaggerates differences between layers. The slab's free faces can set its gap. The melt's height is fixed by an assumed volume for each oxide, which the added thickness mostly repeats.", "note": "This is one small glass. Its step scatters from glass to glass by 0.6 to 1.2 V, depending on the layer, so only the mean of many is a prediction. A state's shares are as our DFT code divides it among the atoms, and another division would give other shares.", "caution": "Some of these results are doubtful; see the notes after them.", "zero_of_the_shifts": "The blank only adds HfO₂ to HfO₂, which should shift nothing, yet its vacuum step lies 0.26 ± 0.05 V from that of the stack with no layer, for an unknown cause. So the zero of these shifts is unsure by about that much, and those from the blank were mostly more negative than the measured ones.", "threshold_shift_of_all_cells_V": {"mean": -0.351, "standard_error": 0.07, "cells": 128, "mean_from_the_stack_with_no_layer": -0.087}, "r2SCAN": {"vacuum_step_hafnia_less_silica_eV": -1.99, "slab_gap_eV": 3.381, "highest_filled_state_shares": {"Si": 0.02, "O": 0.95, "Hf": 0.0, "Sm": 0.03, "Ta": 0.0}, "lowest_empty_state_shares": {"Si": 0.0, "O": 0.39, "Hf": 0.61, "Sm": 0.0, "Ta": 0.0}, "threshold_shift_V": 0.078, "largest_force_left_eV_per_angstrom": 0.093, "dopants": {"Sm": {"effective_coordination_number": 5.38, "oxygen_bond_angstrom": 2.33, "share_of_its_oxygens_on_Si": 0.5, "share_of_its_oxygens_on_Hf": 0.32}, "Ta": {"effective_coordination_number": 4.72, "oxygen_bond_angstrom": 1.937, "share_of_its_oxygens_on_Si": 0.73, "share_of_its_oxygens_on_Hf": 0.0}}, "Si_O_Si_bridges": 40, "oxygens_on_one_Si": 16, "O_O_bonds": 0}, "structure_from_the_learned_potentials": {"cell_angstrom": [10.5, 10.5, 30.0], "elements": "Si Si O O O O Si Si O Si Si Si O O Si O O O O O Si Si Si O Si Si O O Si Si O Si O O O O O Si Si O O O O O O O O O O O Si O Si O O O Si O O O Si O O O O O O O O Si Si O O O O O O O O Hf Hf O Hf Hf O O Hf O O Hf Hf O O O Hf O O O O O O O Hf O O Hf Hf Hf Hf O O Hf Hf O O O Hf Hf O O O O O O Hf O O Hf Hf O O O O Hf O O Hf O O O Hf O Hf O O Sm O O Ta O O O Sm O Sm O Sm O Sm O O O Sm O O Ta", "tags": "0101000101110111110101010110000011101111000110111011010110100001100110101222221122222221122112121212111111122221122122211121221212122111112211111111111111111111111111", "positions_angstrom": [[0.085, 1.847, 6.521], [1.081, 8.23, 9.638], [5.733, 1.923, 9.183], [1.831, 3.282, 11.929], [9.48, 2.924, 5.89], [9.494, 8.159, 6.461], [8.336, 3.964, 6.516], [0.899, 8.889, 12.61], [6.788, 7.422, 6.231], [3.316, 3.517, 11.43], [6.857, 1.089, 9.983], [10.445, 0.224, 17.063], [6.843, 3.628, 5.942], [3.821, 4.956, 11.921], [4.506, 5.829, 13.071], [6.113, 5.508, 13.018], [7.628, 8.068, 10.889], [2.142, 9.762, 13.46], [8.656, 5.58, 6.412], [0.878, 0.04, 15.771], [0.212, 9.227, 6.812], [9.169, 4.447, 11.384], [4.4, 2.756, 8.788], [7.861, 3.754, 12.046], [8.275, 7.118, 6.893], [8.662, 7.143, 10.006], [1.532, 8.886, 11.049], [4.267, 8.167, 5.449], [3.259, 9.254, 6.2], [3.869, 7.798, 8.568], [1.657, 8.867, 6.088], [5.261, 3.991, 6.203], [5.675, 1.029, 18.763], [8.487, 5.679, 10.604], [5.879, 6.419, 16.108], [4.216, 2.88, 5.578], [2.053, 1.869, 14.344], [5.536, 1.704, 12.656], [6.118, 8.77, 10.598], [4.188, 7.382, 12.817], [1.594, 2.156, 5.972], [10.28, 0.24, 6.325], [2.362, 7.375, 8.996], [4.941, 7.971, 9.807], [0.629, 0.058, 18.539], [8.092, 7.309, 8.513], [8.338, 1.525, 9.525], [3.442, 3.467, 9.838], [6.697, 1.266, 11.603], [3.715, 9.208, 7.77], [7.014, 4.208, 13.342], [9.99, 9.644, 12.616], [5.203, 6.975, 6.128], [4.28, 2.309, 11.887], [8.313, 3.641, 8.097], [6.136, 2.857, 13.654], [2.147, 0.311, 14.772], [0.012, 2.103, 8.122], [10.26, 7.361, 10.033], [4.516, 6.73, 7.568], [3.172, 1.799, 6.249], [5.078, 5.465, 5.503], [3.427, 1.845, 7.86], [10.182, 4.797, 12.583], [9.881, 3.514, 10.273], [3.462, 0.288, 5.692], [4.916, 3.97, 7.815], [5.043, 0.54, 13.621], [6.548, 10.037, 9.668], [9.313, 2.744, 8.99], [4.258, 6.433, 15.804], [0.502, 9.185, 8.43], [6.771, 2.52, 16.415], [4.295, 4.216, 22.738], [1.818, 2.46, 24.496], [4.627, 5.965, 24.549], [9.877, 2.458, 24.55], [1.818, 5.963, 24.496], [5.439, 4.225, 18.723], [9.211, 6.01, 18.856], [3.184, 9.462, 23.022], [7.067, 9.464, 24.494], [5.772, 7.711, 24.124], [0.52, 4.208, 24.125], [4.294, 0.713, 22.739], [1.767, 7.713, 22.537], [0.52, 7.709, 24.124], [9.33, 9.534, 17.186], [0.43, 9.506, 20.748], [0.523, 0.708, 24.125], [8.435, 9.461, 23.022], [8.048, 4.13, 18.753], [2.944, 4.016, 18.982], [9.547, 0.71, 22.738], [4.308, 2.444, 19.309], [7.017, 7.709, 22.537], [5.77, 9.47, 17.233], [1.818, 9.46, 24.496], [3.201, 0.704, 18.884], [7.069, 5.964, 24.497], [5.641, 2.525, 20.798], [2.973, 9.5, 20.927], [6.727, 4.258, 20.433], [0.038, 4.504, 19.265], [8.496, 0.704, 19.18], [1.73, 7.899, 20.426], [1.619, 4.014, 20.41], [3.183, 5.965, 23.023], [5.77, 0.711, 24.125], [4.626, 9.461, 24.549], [7.065, 2.46, 24.494], [9.466, 9.32, 19.322], [4.542, 9.452, 18.753], [9.878, 5.959, 24.547], [1.767, 4.212, 22.539], [5.524, 5.888, 20.73], [8.434, 2.458, 23.024], [8.434, 5.96, 23.022], [4.624, 2.465, 24.551], [5.694, 9.495, 20.406], [2.927, 2.368, 20.906], [5.443, 7.458, 18.83], [9.545, 4.207, 22.739], [0.467, 2.238, 20.28], [3.184, 2.464, 23.022], [7.017, 0.711, 22.538], [7.73, 0.358, 14.87], [5.769, 4.213, 24.126], [9.372, 2.552, 19.11], [7.014, 4.213, 22.54], [8.155, 5.944, 20.732], [1.767, 0.714, 22.538], [9.545, 7.71, 22.735], [6.696, 7.651, 20.419], [0.107, 7.423, 19.276], [2.579, 5.955, 20.722], [6.874, 0.744, 20.401], [3.02, 7.921, 18.915], [4.296, 7.713, 22.736], [9.877, 9.459, 24.549], [1.735, 0.577, 20.322], [9.838, 1.783, 17.127], [4.043, 5.975, 19.053], [8.139, 9.394, 20.919], [5.751, 9.188, 12.102], [7.951, 9.369, 13.256], [0.575, 4.344, 15.008], [9.899, 2.139, 13.498], [0.854, 3.197, 13.588], [8.484, 7.756, 14.565], [3.739, 7.874, 15.298], [7.949, 4.429, 14.652], [5.768, 0.655, 15.849], [8.05, 7.825, 18.865], [9.956, 6.18, 14.366], [8.662, 6.051, 16.961], [6.851, 4.594, 16.822], [3.996, 5.386, 14.554], [7.423, 8.068, 16.449], [0.81, 7.46, 13.332], [6.032, 8.882, 14.691], [3.569, 10.403, 15.419], [8.619, 2.214, 15.25], [3.579, 5.871, 17.136], [8.189, 2.579, 20.843], [4.429, 9.007, 13.855]]}, "structure_after_r2SCAN": {"cell_angstrom": [10.5, 10.5, 30.0], "elements": "Si Si O O O O Si Si O Si Si Si O O Si O O O O O Si Si Si O Si Si O O Si Si O Si O O O O O Si Si O O O O O O O O O O O Si O Si O O O Si O O O Si O O O O O O O O Si Si O O O O O O O O Hf Hf O Hf Hf O O Hf O O Hf Hf O O O Hf O O O O O O O Hf O O Hf Hf Hf Hf O O Hf Hf O O O Hf Hf O O O O O O Hf O O Hf Hf O O O O Hf O O Hf O O O Hf O Hf O O Sm O O Ta O O O Sm O Sm O Sm O Sm O O O Sm O O Ta", "tags": "0101000101110111110101010110000011101111000110111011010110100001100110101222221122222221122112121212111111122221122122211121221212122111112211111111111111111111111111", "positions_angstrom": [[0.085, 1.847, 6.521], [1.087, 8.224, 9.63], [5.733, 1.923, 9.183], [1.766, 3.045, 11.786], [9.48, 2.924, 5.89], [9.494, 8.159, 6.461], [8.336, 3.964, 6.516], [0.987, 8.76, 12.609], [6.788, 7.422, 6.231], [3.267, 3.435, 11.457], [6.853, 1.088, 9.98], [10.615, 0.141, 17.218], [6.843, 3.628, 5.942], [3.584, 4.858, 12.136], [4.437, 5.731, 13.171], [6.018, 5.361, 12.995], [7.629, 8.081, 10.882], [2.207, 9.596, 13.51], [8.656, 5.58, 6.412], [0.934, -0.033, 15.844], [0.212, 9.227, 6.812], [9.149, 4.437, 11.379], [4.4, 2.756, 8.788], [7.844, 3.742, 12.039], [8.275, 7.118, 6.893], [8.662, 7.15, 10.004], [1.587, 8.833, 11.048], [4.267, 8.167, 5.449], [3.259, 9.254, 6.2], [3.869, 7.798, 8.568], [1.657, 8.867, 6.088], [5.261, 3.991, 6.203], [5.885, 1.006, 18.888], [8.493, 5.705, 10.654], [5.98, 6.476, 16.115], [4.216, 2.88, 5.578], [1.952, 1.691, 14.195], [5.547, 1.658, 12.677], [6.108, 8.757, 10.599], [4.191, 7.295, 12.909], [1.594, 2.156, 5.972], [10.28, 0.24, 6.325], [2.362, 7.375, 8.996], [4.939, 7.961, 9.804], [0.857, -0.099, 18.654], [8.092, 7.309, 8.513], [8.34, 1.526, 9.541], [3.526, 3.506, 9.882], [6.698, 1.239, 11.608], [3.715, 9.208, 7.77], [7.008, 4.142, 13.359], [10.114, 9.563, 12.654], [5.203, 6.975, 6.128], [4.283, 2.286, 11.95], [8.313, 3.641, 8.097], [6.19, 2.758, 13.714], [2.156, 0.202, 14.767], [0.012, 2.103, 8.122], [10.258, 7.373, 10.036], [4.516, 6.73, 7.568], [3.172, 1.799, 6.249], [5.078, 5.465, 5.503], [3.427, 1.845, 7.86], [10.205, 4.69, 12.572], [9.874, 3.532, 10.26], [3.462, 0.288, 5.692], [4.916, 3.97, 7.815], [5.1, 0.471, 13.633], [6.538, 10.034, 9.682], [9.313, 2.744, 8.99], [4.362, 6.435, 15.897], [0.502, 9.185, 8.43], [6.941, 2.51, 16.504], [4.423, 4.119, 22.877], [1.946, 2.364, 24.635], [4.755, 5.869, 24.689], [10.005, 2.361, 24.69], [1.946, 5.866, 24.636], [5.583, 4.143, 18.891], [9.36, 5.936, 18.97], [3.312, 9.366, 23.162], [7.195, 9.367, 24.634], [5.9, 7.615, 24.264], [0.649, 4.111, 24.265], [4.423, 0.617, 22.878], [1.895, 7.616, 22.676], [0.648, 7.612, 24.264], [9.489, 9.468, 17.358], [0.578, 9.426, 20.895], [0.651, 0.612, 24.265], [8.563, 9.364, 23.162], [8.197, 4.083, 18.888], [3.093, 3.935, 19.117], [9.675, 0.613, 22.877], [4.484, 2.367, 19.461], [7.145, 7.612, 22.677], [5.768, 9.436, 17.328], [1.946, 9.364, 24.635], [3.389, 0.614, 19.035], [7.197, 5.867, 24.636], [5.788, 2.44, 20.961], [3.121, 9.399, 21.06], [6.881, 4.182, 20.577], [0.18, 4.43, 19.44], [8.687, 0.623, 19.37], [1.867, 7.804, 20.569], [1.776, 3.921, 20.54], [3.312, 5.868, 23.162], [5.898, 0.615, 24.264], [4.754, 9.365, 24.689], [7.193, 2.364, 24.634], [9.622, 9.221, 19.472], [4.649, 9.345, 18.895], [10.006, 5.862, 24.687], [1.895, 4.115, 22.679], [5.665, 5.808, 20.874], [8.562, 2.362, 23.163], [8.562, 5.863, 23.162], [4.752, 2.368, 24.69], [5.853, 9.421, 20.51], [3.077, 2.279, 21.044], [5.606, 7.366, 18.954], [9.673, 4.111, 22.878], [0.637, 2.139, 20.371], [3.312, 2.367, 23.162], [7.145, 0.614, 22.678], [7.87, 0.216, 15.106], [5.897, 4.116, 24.266], [9.522, 2.503, 19.257], [7.143, 4.116, 22.679], [8.303, 5.862, 20.88], [1.895, 0.617, 22.677], [9.674, 7.614, 22.875], [6.85, 7.571, 20.551], [0.256, 7.332, 19.429], [2.717, 5.863, 20.87], [7.028, 0.664, 20.528], [3.16, 7.811, 19.061], [4.424, 7.617, 22.876], [10.005, 9.362, 24.689], [1.894, 0.484, 20.449], [10.027, 1.697, 17.338], [4.193, 5.892, 19.197], [8.284, 9.283, 21.06], [5.703, 9.126, 12.104], [8.007, 9.403, 13.238], [0.281, 3.822, 14.997], [9.752, 1.909, 13.261], [0.701, 2.95, 13.395], [8.564, 7.703, 14.546], [3.766, 7.843, 15.39], [7.949, 4.432, 14.646], [5.803, 0.68, 15.919], [8.206, 7.729, 18.999], [10.023, 6.059, 14.485], [8.886, 5.99, 17.043], [6.936, 4.619, 16.918], [4.047, 5.334, 14.704], [7.567, 8.152, 16.487], [0.892, 7.31, 13.287], [6.062, 8.849, 14.726], [3.584, 10.39, 15.429], [8.836, 2.205, 15.352], [3.781, 5.818, 17.266], [8.34, 2.513, 20.983], [4.465, 8.945, 13.887]]}, "notes_on_the_results": {"known_limit": "Where our DFT code holds a lanthanide's 4f shell in the core, it uses pslibrary's PAW files with an added f projector. That projector was set by agreement with VASP, so a repeat in VASP isn't wholly independent. "}, "run_times": ["melt and quench of 2 cells with the learned potential PET-MAD, 64 runs (166 atoms): 3,091 to 5,809 s each on 4 vCPUs (AMD EPYC, Intel Xeon).", "r²SCAN relaxation in our DFT code, 128 runs (166 atoms): 147 to 1,119 s each on 16 vCPUs (AMD EPYC, Intel Xeon).", "HSE06 single point in our DFT code, 4 runs (166 atoms): 480 to 665 s each on 16 vCPUs (AMD EPYC)."]}